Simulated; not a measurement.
{"reaction": "SiH3(nBu) → SiH2 + butane", "what": "Reductive elimination of H–nBu from butylsilane, in the gas", "ligands": {"nBu": "butyl"}, "about": "Each species is calculated as one uncharged molecule in vacuum, in its lowest form found, whatever its form in a real solid, liquid or vapour. Molecules are chosen to fill series, and some have never been made.", "series": ["Reductive elimination of H–X from SiH3X, in the gas"], "method": {"program": "The DFT code, in Gaussian basis sets, with all electrons and scalar relativity (X2C).", "structures": "Shapes, conformers and spins were searched with the learned potential OrbMol-v2. The lowest few of each spin were then relaxed in PBE0-D3(BJ), which also gave the harmonic vibrations. That used x2c-TZVPPall on C and H, and the energies' basis on other atoms.", "energies": "Single points on those structures, each with a search for lower electronic states, in x2c-TZVPPall (quadruple zeta from K on) with added diffuse functions, and with no counterpoise correction. Open shells are unrestricted, and so is a singlet where that lowers it. Each species has the spin that is lowest in ωB97M-V, which is the main method. ωB97M(2) is a double hybrid.", "CCSD(T)": "On restricted Hartree–Fock orbitals, in x2c-TZVPPall, plus MP2's change on going to x2c-QZVPPall with added diffuse functions. Hf to Hg instead have cc-pwCVTZ-PP and cc-pwCVQZ-PP, with core potentials. The valence is correlated, with any shells just under it, and the rest is frozen. It isn't extrapolated to a complete basis.", "thermal_terms": "An ideal gas at 1 bar, of rigid rotors with PBE0-D3(BJ)'s unscaled harmonic vibrations. The entropy of modes under about 100 cm⁻¹ is damped by Grimme's formula. Only one conformer counts, so entropies and free energies of floppy molecules are rough. All the methods share these terms, and the spin–orbit shift.", "charges_and_bond_orders": "Intrinsic charges and spin populations come from the DFT code's own form of intrinsic atomic orbitals, and bond orders are Wiberg–Mayer indices in similar orbitals.", "spin_orbit_coupling": "Only degenerate radicals' first-order lowering is counted, from their PBE0 orbitals, or for a free atom from the DFT code's built-in PBE atom."}, "check_against_measurements": "On 16 measured enthalpies of reductive elimination (of H2, CH4, SiH4 or a halogen, mostly from groups 13 and 14), ωB97M-V is off by a mean of 11 kJ/mol (3.7%), and passes the marks that were set beforehand. Its changes between like molecules are 14% off, and 16 of the 16 clear ones have the right sign. The other methods' mean errors are PBE0-D3(BJ) 2.6% on 17, r²SCAN-D4 5.1% on 17, ωB97M(2) 2.3%, CCSD(T) 2.1% on 17. Cases that the two ωB97M functionals were probably fitted to don't count for those.", "check_of_the_search": "Of 139 random reactions that were searched again, with 2.5 times the effort and other random starts, 0 of 263 species and 2 of 32 saddles came out over 4 kJ/mol lower. The largest fall in a barrier was 41 kJ/mol (13%). The reaction enthalpies moved by a mean of 0.1 kJ/mol (0.04%). That leaves out 1 whose repeat hadn't ended.", "products_less_reactants": {"enthalpy_at_298_K_kJ_per_mol": {"ωB97M-V": 218.2, "PBE0-D3(BJ)": 233.5, "r²SCAN-D4": 239.5, "ωB97M(2)": 222.6, "CCSD(T)": 219.1}, "agreement": "The 5 values agree on its sign. They span 21 kJ/mol, or 10% of ωB97M-V's.", "its_parts_kJ_per_mol": {"ωB97M-V electronic energy": 222.5, "spin–orbit shift": 0.0, "PBE0-D3(BJ) zero-point energy": -8.5, "heating to 298 K": 4.2}, "PBE0-D3(BJ)_entropy_at_298_K_J_per_mol_K": 149, "ωB97M-V_Gibbs_energy_at_1_bar_kJ_per_mol": {"298 K": 174, "500 K": 143, "700 K": 112}, "D3(BJ)_dispersion's_part_of_PBE0's_value_kJ_per_mol": 7.8}, "barrier": {"path": "One step, in the reactant's spin, in which a hydrogen moves from the centre to the ligand, which leaves. No other mechanism was searched, and one may be faster.", "search": "It's the lowest found in 32 tries with the learned potential OrbMol-v2, refined in PBE0-D3(BJ). Only the potential's own saddle, which lies close by, was followed downhill to both sides.", "check_against_measurements": "A check on 9 measured activation energies (of β-hydride elimination from alkyls of B, Al and Ga, and of the decay of SiH4, Si2H6 and GeH4) missed its marks, as only 5 gave a saddle in PBE0. With ωB97M-V added for such saddles, 9 of the same cases give one, and ωB97M-V is off by a mean of 10 kJ/mol (6.3%), and most on Si2H6, whose saddle lies under its products. Its changes between like molecules are 83% off, and too few are clear for a verdict.", "from_the_separate_reactants_to_the_saddle_without_tunnelling": {"enthalpy_at_298_K_kJ_per_mol": {"ωB97M-V": 293.1, "PBE0-D3(BJ)": 279.0, "r²SCAN-D4": 272.1, "ωB97M(2)": 297.1, "CCSD(T)": 288.4}, "agreement": "The 5 values agree on its sign. They span 25 kJ/mol, or 9% of ωB97M-V's.", "its_parts_kJ_per_mol": {"ωB97M-V electronic energy": 299.5, "spin–orbit shift": 0.0, "PBE0-D3(BJ) zero-point energy": -6.8, "heating to 298 K": 0.4}, "PBE0-D3(BJ)_entropy_at_298_K_J_per_mol_K": 9, "ωB97M-V_Gibbs_energy_at_1_bar_kJ_per_mol": {"298 K": 290, "500 K": 289, "700 K": 288}, "D3(BJ)_dispersion's_part_of_PBE0's_value_kJ_per_mol": -0.3}, "saddle_in_PBE0-D3(BJ)": {"imaginary_wavenumber_cm⁻¹": 1195, "breaking": [{"bond": "Si–H", "length_Å": 1.501, "order": 0.71}, {"bond": "Si–C", "length_Å": 2.262, "order": 0.75}], "forming": [{"bond": "C–H", "length_Å": 1.552, "order": 0.25}], "moving_hydrogen's_intrinsic_charge_e": 0.07, "centre's_intrinsic_charge_e": 0.18, "atoms_Å": "Si 0.000 0.000 0.000; H -1.271 0.774 -0.197; H 0.708 0.388 1.249; H 0.925 0.198 -1.149; C -2.233 4.780 2.187; C -1.495 4.232 0.977; C -1.336 2.718 1.025; C -0.601 2.173 -0.176; H -1.703 4.540 3.112; H -3.236 4.353 2.262; H -2.336 5.865 2.135; H -0.505 4.695 0.906; H -2.027 4.509 0.061; H -2.327 2.257 1.106; H -0.801 2.439 1.938; H -1.104 2.391 -1.120; H 0.423 2.532 -0.241"}}, "rates": {"method": "Transition-state theory for this one path, with no tunnelling or recrossing. It's capped where the step or its reverse would outrun the collisions of hard spheres 5 Å across. It's the forward rate alone, in the high-pressure limit, so a small molecule at a reactor's pressure can be far slower, and a surface far faster. The rates aren't checked against measurements, and an error of 10 kJ/mol changes one 8-fold at 300 °C. The methods share their entropies, whose error can be tenfold too, and isn't in the spread.", "200 °C": {"log10_of_the_rate_per_s": {"ωB97M-V": -18.9, "PBE0-D3(BJ)": -17.4, "r²SCAN-D4": -16.6, "ωB97M(2)": -19.4, "CCSD(T)": -18.4}, "spread_across_methods_in_powers_of_ten": 2.8, "in_ωB97M-V": {"set_by": "the saddle", "ΔH_kJ_per_mol": 293, "log10_of_the_prefactor_of_exp(−ΔH/RT)_per_s": 13.4}}, "300 °C": {"log10_of_the_rate_per_s": {"ωB97M-V": -13.2, "PBE0-D3(BJ)": -11.9, "r²SCAN-D4": -11.3, "ωB97M(2)": -13.6, "CCSD(T)": -12.8}, "spread_across_methods_in_powers_of_ten": 2.3, "in_ωB97M-V": {"set_by": "the saddle", "ΔH_kJ_per_mol": 293, "log10_of_the_prefactor_of_exp(−ΔH/RT)_per_s": 13.4}}, "400 °C": {"log10_of_the_rate_per_s": {"ωB97M-V": -9.2, "PBE0-D3(BJ)": -8.1, "r²SCAN-D4": -7.6, "ωB97M(2)": -9.5, "CCSD(T)": -8.8}, "spread_across_methods_in_powers_of_ten": 1.9, "in_ωB97M-V": {"set_by": "the saddle", "ΔH_kJ_per_mol": 292, "log10_of_the_prefactor_of_exp(−ΔH/RT)_per_s": 13.5}}}, "species": [{"species": "SiH3(nBu)", "name": "butylsilane", "formula": "C4H12Si", "spin": "singlet", "starts_relaxed": {"by the learned potential": 32, "by DFT, until clearly higher": 3}, "in_PBE0-D3(BJ)": {"bonds_to_the_centre": [{"ligand": "H", "count": 3, "distances_Å": {"Si–H": 1.489}, "bond_order": 0.96, "relaxed_force_constant_N_per_m": 278, "ligand's_intrinsic_charge_e": -0.13}, {"ligand": "nBu", "count": 1, "distances_Å": {"Si–C": 1.875}, "bond_order": 0.93, "relaxed_force_constant_N_per_m": 281, "ligand's_intrinsic_charge_e": -0.25}], "angles_degrees": {"C–Si–H": [110, 111], "H–Si–H": [108]}, "centre's_charge_e": {"intrinsic": 0.64, "Bader": 2.71}, "dipole_moment_D": 0.98, "highest_filled_level_eV": -8.36, "orbital_gap_eV": 8.18, "zero_point_energy_kJ_per_mol": 385.5, "entropy_at_298_K_J_per_mol_K": 358, "strongest_harmonic_infrared_bands_[cm⁻¹,km/mol]": [[927, 243], [947, 77], [2207, 331], [3042, 48], [3116, 83]], "atoms_Å": "Si 0.000 0.000 0.000; H -1.295 -0.734 -0.005; H 0.737 -0.377 1.237; H 0.796 -0.446 -1.175; C -2.160 4.372 2.277; C -1.350 3.868 1.095; C -1.111 2.367 1.138; C -0.298 1.850 -0.045; H -1.655 4.156 3.221; H -3.142 3.894 2.313; H -2.319 5.451 2.225; H -0.383 4.382 1.062; H -1.860 4.122 0.160; H -2.078 1.852 1.174; H -0.603 2.112 2.075; H -0.803 2.096 -0.986; H 0.674 2.356 -0.084"}}, {"species": "SiH2", "name": "silylene", "formula": "H2Si", "spin": "singlet", "spins_tried": ["singlet", "triplet"], "starts_relaxed": {"by the learned potential": 14, "by DFT, until clearly higher": 6}, "in_PBE0-D3(BJ)": {"bonds_to_the_centre": [{"ligand": "H", "count": 2, "distances_Å": {"Si–H": 1.525}, "bond_order": 0.98, "relaxed_force_constant_N_per_m": 239, "ligand's_intrinsic_charge_e": -0.12}], "angles_degrees": {"H–Si–H": [91]}, "centre's_charge_e": {"intrinsic": 0.23, "Bader": 1.36}, "dipole_moment_D": 0.16, "highest_filled_level_eV": -6.89, "orbital_gap_eV": 3.77, "zero_point_energy_kJ_per_mol": 30.5, "entropy_at_298_K_J_per_mol_K": 208, "strongest_harmonic_infrared_bands_[cm⁻¹,km/mol]": [[1009, 74], [2042, 479]], "atoms_Å": "Si 0.000 0.000 0.000; H -1.239 -0.856 0.246; H 0.580 -1.053 -0.939"}}, {"species": "butane", "name": "butane", "formula": "C4H10", "smiles": "CCCC", "spin": "singlet"}], "run_times": ["search over shapes, conformers and spins, with the learned potential OrbMol-v2, 3 runs (3 to 17 atoms): 11 to 37 s each on 4 vCPUs (AMD EPYC).", "PBE0-D3(BJ) relaxations and vibrations, in the DFT code (17 atoms): 88 s on 8 vCPUs (AMD EPYC).", "single points in four functionals, with PBE0's charges and bond orders, in the DFT code, 2 runs (17 atoms): 48 to 71 s each on 8 vCPUs (AMD EPYC).", "PBE0-D3(BJ) relaxations and vibrations, in the DFT code, 2 runs (3 to 14 atoms): 23 to 49 s each on 4 vCPUs (AMD EPYC, Intel Xeon).", "single points in four functionals, with PBE0's charges and bond orders, in the DFT code, 2 runs (3 to 14 atoms): 11 to 43 s each on 4 vCPUs (AMD EPYC).", "CCSD(T) in a triple-zeta basis, and MP2 in a quadruple-zeta one, in the DFT code, 3 runs (14 to 17 atoms): 34 to 68 s each on 16 vCPUs (AMD EPYC).", "CCSD(T) in a triple-zeta basis, and MP2 in a quadruple-zeta one, in the DFT code (3 atoms): 5 s on 4 vCPUs (AMD EPYC).", "search for the saddle point, with the learned potential OrbMol-v2 (17 atoms): 224 s on 4 vCPUs (AMD EPYC).", "PBE0-D3(BJ) saddle search and vibrations, in the DFT code (17 atoms): 58 s on 8 vCPUs (AMD EPYC)."]}